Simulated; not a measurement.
{"formula": "Sm3AuO6", "space_group": "P-1", "property": "infrared spectrum", "method": {"name": "r²SCAN, from the harmonic vibrations at Γ and the Born charges", "program": "our DFT code", "known_error": "In our tests of r²SCAN on 200 measured infrared and Raman lines of 41 crystals, half of the frequencies were within 1.6% and nine in ten within 7%, soft ones worst, but no intensity was compared with a measurement; none of those tests used our PAW files with 4f in the core."}, "notes": ["By symmetry, the optical modes are 12Ag, seen in Raman spectra alone; and 15Au, seen in infrared spectra alone.", "Only a few kinds of bond are examined in naming a mode's motion, so it may also stretch others.", "The lines are at their harmonic, transverse frequencies. Stability away from Γ wasn't calculated. Intensities are areas, averaged over directions and for a mole of the formula as it's written. A relative one has the largest as 100, and is null where symmetry forbids the line. Only the main shares of the kinetic energy are given.", "The values leave out spin–orbit coupling.", "The remaining notes are on the crystal's structure and ground state.", "Sm is calculated as trivalent, with its 4f electrons held in the core, so their moment and levels are left out. Its PAW file is pslibrary's, regenerated with an added f projector that was set by agreement with VASP.", "Sm's empty 4f level may really lie below the conduction band, and narrow the gap.", "The gap in r²SCAN is usually too narrow, unless a real 4f level lies inside it.", "The ground state's values with spin–orbit coupling are our DFT code's without it, plus the changes that VASP finds in r²SCAN, since our DFT code can't add it with our PAW files that hold 4f electrons in the core."], "caution": "Some of these results are doubtful; see the notes after them.", "structure": {"cell": {"a": 3.727, "b": 5.629, "c": 7.073, "alpha": 90.74, "beta": 103.02, "gamma": 91.11}, "sites": [["Sm", "1a", 0, 0, 0], ["Sm", "2i", 0.3896, 0.471, 0.7335], ["Au", "1b", 0, 0, 0.5], ["O", "2i", 0.1293, 0.7923, 0.2954], ["O", "2i", 0.1555, 0.3003, 0.3835], ["O", "2i", 0.4834, 0.7443, 0.9792]], "relaxed_in": "r²SCAN", "starting_structure": "a measured one from the Crystallography Open Database"}, "values": {"infrared_active_lines": 15, "strongest_line_cm-1": 316, "its_intensity_km_per_mol": 1291, "total_intensity_km_per_mol": 7541, "highest_polar_longitudinal_frequency_cm-1": 670, "lines": [{"frequency_cm-1": 66, "symmetry": "Au", "relative_intensity": 11, "raman_active": false, "kinetic_energy": "Sm 70%, Au 16%"}, {"frequency_cm-1": 99, "symmetry": "Au", "relative_intensity": 4, "raman_active": false, "kinetic_energy": "Sm 60%, Au 38%"}, {"frequency_cm-1": 111, "symmetry": "Ag", "relative_intensity": null, "raman_active": true, "kinetic_energy": "Sm 95%"}, {"frequency_cm-1": 122, "symmetry": "Au", "relative_intensity": 4, "raman_active": false, "kinetic_energy": "Sm 60%, Au 38%"}, {"frequency_cm-1": 125, "symmetry": "Ag", "relative_intensity": null, "raman_active": true, "kinetic_energy": "Sm 90%"}, {"frequency_cm-1": 134, "symmetry": "Au", "relative_intensity": 6, "raman_active": false, "kinetic_energy": "Sm 63%, Au 31%"}, {"frequency_cm-1": 151, "symmetry": "Au", "relative_intensity": 10, "raman_active": false, "kinetic_energy": "Sm 47%, Au 45%"}, {"frequency_cm-1": 190, "symmetry": "Ag", "relative_intensity": null, "raman_active": true, "kinetic_energy": "Sm 88%"}, {"frequency_cm-1": 205, "symmetry": "Au", "relative_intensity": 4, "raman_active": false, "kinetic_energy": "Sm 83%"}, {"frequency_cm-1": 240, "symmetry": "Ag", "relative_intensity": null, "raman_active": true, "kinetic_energy": "O 83%, Sm 17%", "motion": "turns AuO₄ groups"}, {"frequency_cm-1": 288, "symmetry": "Au", "relative_intensity": 55, "raman_active": false, "kinetic_energy": "O 81%", "motion": "bends AuO₄ groups"}, {"frequency_cm-1": 290, "symmetry": "Ag", "relative_intensity": null, "raman_active": true, "kinetic_energy": "O 99%", "motion": "turns AuO₄ groups"}, {"frequency_cm-1": 306, "symmetry": "Au", "relative_intensity": 88, "raman_active": false, "kinetic_energy": "O 90%", "motion": "stretches Sm–O"}, {"frequency_cm-1": 316, "symmetry": "Au", "relative_intensity": 100, "raman_active": false, "kinetic_energy": "O 91%", "motion": "stretches Sm–O"}, {"frequency_cm-1": 344, "symmetry": "Ag", "relative_intensity": null, "raman_active": true, "kinetic_energy": "O 95%", "motion": "turns AuO₄ groups"}, {"frequency_cm-1": 359, "symmetry": "Au", "relative_intensity": 25, "raman_active": false, "kinetic_energy": "O 94%", "motion": "bends AuO₄ groups"}, {"frequency_cm-1": 372, "symmetry": "Ag", "relative_intensity": null, "raman_active": true, "kinetic_energy": "O 100%", "motion": "stretches Sm–O"}, {"frequency_cm-1": 379, "symmetry": "Au", "relative_intensity": 18, "raman_active": false, "kinetic_energy": "O 98%", "motion": "bends AuO₄ groups"}, {"frequency_cm-1": 398, "symmetry": "Ag", "relative_intensity": null, "raman_active": true, "kinetic_energy": "O 99%", "motion": "stretches Sm–O"}, {"frequency_cm-1": 403, "symmetry": "Au", "relative_intensity": 56, "raman_active": false, "kinetic_energy": "O 90%", "motion": "bends AuO₄ groups"}, {"frequency_cm-1": 422, "symmetry": "Ag", "relative_intensity": null, "raman_active": true, "kinetic_energy": "O 99%", "motion": "bends AuO₄ groups"}, {"frequency_cm-1": 459, "symmetry": "Au", "relative_intensity": 96, "raman_active": false, "kinetic_energy": "O 95%", "motion": "stretches Sm–O"}, {"frequency_cm-1": 547, "symmetry": "Au", "relative_intensity": 77, "raman_active": false, "kinetic_energy": "O 91%", "motion": "stretches Au–O antisymmetrically"}, {"frequency_cm-1": 565, "symmetry": "Ag", "relative_intensity": null, "raman_active": true, "kinetic_energy": "O 100%", "motion": "stretches Au–O antisymmetrically"}, {"frequency_cm-1": 594, "symmetry": "Ag", "relative_intensity": null, "raman_active": true, "kinetic_energy": "O 99%", "motion": "stretches Sm–O"}, {"frequency_cm-1": 624, "symmetry": "Au", "relative_intensity": 30, "raman_active": false, "kinetic_energy": "O 93%", "motion": "stretches Au–O antisymmetrically"}, {"frequency_cm-1": 638, "symmetry": "Ag", "relative_intensity": null, "raman_active": true, "kinetic_energy": "O 100%", "motion": "stretches Au–O symmetrically"}]}, "ground_state": {"method": "r²SCAN", "program": "our DFT code", "energy_above_hull_meV_per_atom": 0, "magnetic_order_without_4f_moments": "none"}, "notes_on_the_results": {"notes": ["The second strongest line, at 459 cm⁻¹, is 96% as strong as the strongest, so a small error could make them change places.", "The Born charges, as means over directions and each element's atoms, are 4.10 for Sm, 1.85 for Au and −2.36 for O. A line's dipole needn't follow from the mean Born charges, since their principal values run from 0.17 to 3.02 for Au and from −3.17 to −1.50 for O."]}, "run_times": {"this_property": ["Our DFT code, r²SCAN DFPT Γ-point phonons, permittivity and Born charges with their ground state (10 atoms, 108 k-points, 192-point k-mesh for the field's response in a reduced basis, 648-point k-mesh for the sum of the electric susceptibility): 7.5 min on 16 vCPUs (AMD EPYC)."]}}